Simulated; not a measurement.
{"formula": "Co2B", "space_group": "I4/mcm", "property": "relaxed structure and formation energy", "method": {"name": "r²SCAN", "program": "dft", "known_error": "On magnetic metals in our tests, it missed measured formation enthalpies by 0.08 eV per atom and volumes by 2% on average."}, "notes": ["A learned potential took the relaxation's first steps, and DFT finished it. No distortion of lower symmetry was looked for, except any that an order of spins or orbitals brings, so the crystal may be unstable against one.", "The hull is built from a list of measured and predicted phases of these elements, in the same method. Most of those were relaxed by a learned potential and then loosely by DFT, which in a few left the potential's cell as it was.", "In our tests the cohesive energies of 22 transition metals missed by 0.4 eV per atom on average, and a compound carries its elements' errors in proportion.", "The states at the Fermi level are averaged over about 0.1 eV.", "Our list of phases has no other structure of this formula, so none was compared.", "r²SCAN puts the magnetic metals Cr, Fe and Co too low in energy beside many of their compounds, so one that has been made can seem unstable, most of all where that element is among its competing phases. In our tests, the formation energies of CoSb, Co₂P, Zr₂Co, HfCo₂, FeGe, FeSi and Cr₃Si lay about 0.1 to 0.2 eV per atom above measured ones, but those of Pt's alloys with Cr or Fe (CrPt₃, FePt, FePt₃ and Fe₃Pt) lay about as far below.", "r²SCAN can give a metal moments that are too large, or that the real one lacks, and can choose the wrong order."], "values": {"formation_energy_eV_per_atom": -0.182, "energy_above_hull_meV_per_atom": 9, "cohesive_energy_eV_per_atom": 5.4, "band_gap_eV": 0.0, "states_at_fermi_level_per_eV_per_atom": 0.41, "unenhanced_sommerfeld_coefficient_mJ_per_K2_per_mol_of_atoms": 0.97, "density_g_per_cm3": 8.28, "volume_Å3_per_atom": 8.6, "magnetic_order": "ferromagnetic", "kind_of_order_is_decided_in_this_method": true, "net_moment_μB_per_formula_unit": 2.67, "dimensions_of_bonding": 3, "is_polar": false, "nearest_neighbours_Å": {"Co–B": 2.12}, "neighbours": {"Co": "4 B at 2.12 Å and 11 Co at 2.35 to 2.70 Å", "B": "8 Co at 2.12 Å and 2 B at 2.13 Å"}, "lowest_mixture_of_other_formulas": [{"formula": "CoB", "space_group": "Pnma", "share_of_atoms": 0.667, "formation_energy_eV_per_atom": -0.287, "structure_is_from": "the Materials Project"}, {"formula": "Co", "share_of_atoms": 0.333}], "energy_above_that_mixture_meV_per_atom": 9}, "measured": ["Measured at an unlisted temperature: a = 5.016 Å and c = 4.220 Å (Anisotropy in single-crystal refractory compounds, Proceedings of an international symposium 1, 3, 1968; COD 1511063). The relaxed volume is 2.8% smaller. In the measured cell, the relaxed fractional coordinates put every atom within 0.02 Å of its measured place.", "The measured net moment is 1.62 μB per formula unit, at a low temperature, by magnetometry, on a single crystal (Lamichhane et al., arXiv:2007.15113, 2020).", "The measured Curie temperature is 426 K, by magnetisation measurements, on a single crystal (Lamichhane et al., arXiv:2007.15113, 2020).", "The measured direction of the moments is along c, below a spin reorientation at 72 K, at a low temperature, from magnetisation curves, on a single crystal (Edström et al., arXiv:1502.05916, 2015).", "A measured moment includes the orbital part, which a calculation without spin–orbit coupling leaves out.", "Measured: Sommerfeld coefficient 4.467 mJ/(K²·mol of atoms).", "Measured: band gap 0 eV (a metal, no gap).", "Measured: density 8100 kg/m³.", "Measured: net moment 0.54 μB/atom (at a low temperature, by magnetometry, on a single crystal).", "Measured: saturation moment per atom 0.507 μB (Al2Cu type, bulk magnetic measurements).", "Measured: volume 8.85 Å³/atom (diffraction)."], "structure": {"cell": {"a": 4.925, "c": 4.256}, "sites": [["Co", "8h", 0.1688, 0.6688, 0], ["B", "4a", 0, 0, 0.25]], "relaxed_in": "r²SCAN", "before_relaxation": {"source": "a measured one from the Crystallography Open Database", "space_group": "I4/mcm", "cell": {"a": 5.016, "c": 4.22}, "sites": [["Co", "8h", 0.1663, 0.6663, 0], ["B", "4a", 0, 0, 0.25]]}}, "notes_on_the_results": {"notes": ["The formation energy is relative to ferromagnetic fcc Co (lower in r²SCAN than its usual form) and α-rhombohedral B.", "The relaxed crystal is itself among the listed phases, one from the Materials Project, and the Materials Project or the COD lists a sample in its space group."]}, "run_times": {"relaxation_and_ground_state": ["r²SCAN single point, 11 runs: from 9 s (6 atoms, 864 k-points, light settings) to 6.8 min (6 atoms, 864 k-points, spin-polarised, light settings) on 4 vCPUs, summing to 12 min.", "r²SCAN single point, 2 runs (spin-polarised): 7 s (24 atoms, 216 k-points, light settings) and 26 s (12 atoms, 864 k-points) on 16 vCPUs.", "r²SCAN relaxation (6 atoms, 9×9×9 k-mesh, spin-polarised, 5 steps): 97 s on 4 vCPUs (Intel Xeon).", "r²SCAN relaxation, 3 runs (spin-polarised): from 33 s (12 atoms, 360 k-points, 9 steps) to 83 s (24 atoms, 192 k-points, 8 steps) on 16 vCPUs (AMD EPYC), summing to 2.9 min.", "r²SCAN single point with band energies (6 atoms, 12×12×12 k-mesh, bands at 349 k-points, spin-polarised): 9 s on 16 vCPUs (AMD EPYC).", "Together these used 1.9 vCPU-hours."]}}